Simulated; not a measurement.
{"formula": "Hf2Ru5ZnB2", "space_group": "P4/mbm", "property": "Mössbauer parameters", "of": {"nucleus": "99Ru"}, "method": {"name": "r²SCAN", "program": "dft", "known_error": "In our tests its isomer shifts missed 11 measured ones by 0.06 mm/s on average, of a range of 1.9."}, "notes": ["The parameters are for atoms at rest. Velocities are for the γ ray of 89.4 keV. The coupling is eQVzz, for the excited level's tabulated quadrupole moment Q of +231 mb (Stone, IAEA, INDC(NDS)-0833, 2021). A site's number counts its element's sites in the structure's order.", "The isomer shift is against Ru metal, from the density at the nucleus by a straight line that is fitted to the measured shifts of 11 sites. Four of those are complex ions, which we calculated in salts of our own choice. We haven't compared this nucleus's calculated couplings with measured ones.", "Spin–orbit coupling is left out, which can move the gradients at and beside Hf. In our tests it moved some heavy elements' by next to nothing, and Bi's in Bi₂Se₃ by over half.", "Where the asymmetry is near 1, the signs and Vzz's axis say little."], "caution": "Some of these results are doubtful; see the notes after them.", "structure": {"cell": {"a": 9.263, "c": 3.066}, "sites": [["Hf", "4g", 0.1754, 0.6754, 0], ["Ru", "2c", 0, 0.5, 0.5], ["Ru", "8j", 0.0714, 0.2149, 0.5], ["Zn", "2a", 0, 0, 0], ["B", "4g", 0.3746, 0.8746, 0]], "relaxed_in": "r²SCAN", "starting_structure": "a calculated one from the Alexandria database"}, "values": {"sites": {"Ru1": {"isomer_shift_mm_per_s": -0.1, "quadrupole_coupling_mm_per_s": -0.53, "Vzz_1e21_V_per_m2": -6.86, "asymmetry": 0.04, "Vzz_axis": "at right angles to c"}, "Ru2": {"isomer_shift_mm_per_s": -0.26, "quadrupole_coupling_mm_per_s": 0.06, "Vzz_1e21_V_per_m2": 0.83, "asymmetry": 0.98}}, "mean_isomer_shift_mm_per_s": -0.23}, "ground_state": {"method": "r²SCAN", "program": "dft", "energy_above_hull_meV_per_atom": 0, "magnetic_order": "none"}, "notes_on_the_results": {"notes": ["At Ru2, a coarser mesh of k-points changes the quadrupole coupling by 0.01 mm/s.", "At Ru2 the asymmetry is so near 1 that the quadrupole coupling and Vzz have no sign.", "By Löwdin's projections, Ru1's d orbitals hold 7.27 electrons, and dxy + dx²−y² − (dxz + dyz)/2 − dz² is +0.17, with z along the axis of Vzz; Ru2's d orbitals hold 7.41 electrons, and dxy + dx²−y² − (dxz + dyz)/2 − dz² is −0.11, with z along the axis of Vzz. These counts move charge from anions to cations, so they compare only between sites with like neighbours, and to about 0.03 electron. A positive imbalance makes Vzz more positive, but uneven p orbitals, which aren't counted, often outweigh it."]}, "run_times": {"this_property": ["r²SCAN single point with electric field gradients, 2 runs (20 atoms): 19 s (700 k-points) and 45 s (324 k-points) on 16 vCPUs (Intel Xeon).", "r²SCAN single point (20 atoms, 324 k-points): 33 s on 16 vCPUs (Intel Xeon).", "Together these used 26 vCPU-minutes."]}}